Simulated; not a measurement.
{"formula": "BaO", "space_group": "Fm-3m", "property": "relaxed structure and ground state", "method": {"name": "optB86b-vdW", "program": "VASP 6.6.1", "in_general": "The crystal is relaxed with density functional theory in VASP, a plane-wave PAW code, using optB86b-vdW, a nonlocal van der Waals functional, with spin. DFT starts from a learned potential's guess (PET-MAD or PET-OMat) where that lies near the starting structure, and from the starting structure too where the guess goes far. A few collinear magnetic orders are tried wherever a moment survives, and the relaxation keeps the starting symmetry unless such an order lowers it. All this is at 0 K, for perfectly ordered crystals, without zero-point energy, spin–orbit coupling or a Hubbard U. VASP gives the energies, forces and stresses, and our own optimiser moves the atoms and the cell, with the stress corrected for the finite cutoff."}, "structure": {"cell": {"a": 5.521}, "sites": [["Ba", "4a", 0, 0, 0], ["O", "4b", 0.5, 0.5, 0.5]], "relaxed_in": "optB86b-vdW", "starting_structure": "a measured one from the Crystallography Open Database", "before_relaxation": {"space_group": "Fm-3m", "cell": {"a": 5.523}, "sites": [["Ba", "4a", 0, 0, 0], ["O", "4b", 0.5, 0.5, 0.5]]}}, "values": {"volume_Å3_per_atom": 21.03, "density_g_per_cm3": 6.05, "formation_energy_eV_per_atom": -2.752, "band_gap_eV": 1.99, "least_direct_gap_eV": 1.99, "magnetic_order": "none"}, "measured": ["Measured at an unlisted temperature: a = 5.523 Å (Wyckoff, Crystal Structures, volume 1, 1963; COD 9008599). That cell is probably in the old kX units, and so may be 0.2% too short. The relaxed volume is 0.1% smaller."], "notes_on_the_results": {"notes": ["Relaxed BaO: space group Fm-3m, 2 atoms in the primitive cell, 21.03 Å³ per atom, 6.05 g/cm³", "Neighbours: Ba has 6 O at 2.76 Å [BaO₆ octahedron]. O has 6 Ba at 2.76 Å. The shortest Ba–Ba distance is 3.90 Å.", "Formation energy: −2.752 eV per atom, from bcc Ba (space group Im-3m) and O₂ molecules.", "Magnetism: no moments survive from a start with parallel spins.", "Band gap (optB86b-vdW): 1.99 eV, direct, at X."]}, "run_times": {"this_calculation": ["The learned potential PET-MAD, first guess at the structure, which DFT may not use (2 atoms): 9 s on 4 vCPUs (AMD EPYC).", "VASP, optB86b-vdW single point, 2 runs (2 atoms): 14 s (5×5×5 k-mesh, spin-polarised, light settings) and 18 s (8×8×8 k-mesh) on 16 vCPUs.", "The learned potential PET-OMat, finite-difference Hessian to precondition DFT's relaxation (2 atoms): 11 s on 4 vCPUs (AMD EPYC).", "VASP, optB86b-vdW relaxation (2 atoms, 5×5×5 k-mesh, 3 steps): 29 s on 16 vCPUs (AMD EPYC).", "VASP, optB86b-vdW single point with band energies (2 atoms, 6×6×6 k-mesh, bands at 91 k-points): 37 s on 16 vCPUs (AMD EPYC).", "Together these used 27 vCPU-minutes."]}}